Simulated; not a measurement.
{"formula": "BaSrMgSi2O7", "space_group": "P2_1", "property": "point defect", "of": {"defect": "Li on Mg's site"}, "method": {"name": "r²SCAN supercell at one k-point, searched from several starting structures in PBEsol, corrected for its size, and set against HSE06's band edges", "program": "VASP 6.6.1, with our DFT code for the band edges and the permittivity, and pydefect 0.10.1 for the correction", "known_error": "Twenty-four acceptors' levels were 0.26 eV from measured ones on average, and mostly too deep, and localised holes were up to 0.8 eV too deep; formation energies were 0.5 eV off for Schottky and Frenkel pairs, nearly all in halides, and a like calculation of neutral oxygen vacancies was 0.8 eV off."}, "notes": ["Charges from +1 to −1 were calculated, in a supercell of 48 atoms whose images lie 9.6 Å apart. There, at one mean-value k-point, away from Γ, VASP relaxed ten defect structures with PBEsol, and then, with r²SCAN, the best at each charge that the defect held. A relaxation stops, often at its first step in the second functional, once it is predicted to gain under 4 meV more in the first or 8 meV in the second, and that gain is counted. One that runs out of steps may have up to 50 meV left. The size correction (after Kumagai and Oba) uses a static permittivity of 7.1 to 8.4 by axis.", "The remaining notes are on the crystal's structure and ground state.", "The gap in r²SCAN is typically 20 to 30% too narrow, by our tests."], "caution": "Some of these results are doubtful; see the notes after them.", "values": {"host_band_gap_eV": 6.3, "stable_charges": [0, -1], "further_charges_may_be_stable": true, "transition_levels": [{"charges": "0/-1", "above_valence_band_eV": 1.9, "below_conduction_band_eV": 4.4, "kind": "hole localised at the defect"}], "formation_energy_with_fermi_level_at_valence_band_top_eV": {"0": 1.56, "-1": 3.45}, "formation_energy_with_fermi_level_in_mid_gap_eV": 0.3, "growth_for_these_energies": {"favours_the_defect": "most", "chemical_potentials_from_elements_at_0_K_eV": {"Li": -2.94, "Mg": -5.12}, "in_equilibrium_with": ["O₂ gas at 1000 K and 1 bar", "solid Ba₂MgSi₂O₇ from the Materials Project", "solid Sr₂MgSi₂O₇ from the Materials Project", "solid BaSiO₃ from the Materials Project", "solid Li₂SiO₃ from the Materials Project", "solid BaSr₂MgSi₂O₈ from the Materials Project"]}, "unpaired_electrons": {"0": 1, "-1": 0}, "capture_of_a_carrier": {"charge_before": 0, "captures": "electron", "zero_phonon_line_eV": 4.4, "relaxation_energy_eV": 1.6, "mean_phonon_energy_meV": 66, "huang_rhys_factor": 24.3, "classical_barrier_to_nonradiative_capture_eV": 1.23, "emission_peak_if_radiative_eV": 2.8, "emission_width_at_300_K_eV": 0.83}}, "structure": {"cell": {"a": 5.275, "b": 8.122, "c": 8.126, "beta": 90.91}, "sites": [["Ba", "2a", 0.0131, 0, 0.0881], ["Sr", "2a", 0.0042, 0.6662, 0.4162], ["Mg", "2a", 0.4979, 0.8335, 0.747], ["Si", "2a", 0.4446, 0.4708, 0.6016], ["Si", "2a", 0.4562, 0.1952, 0.8767], ["O", "2a", 0.2397, 0.6911, 0.1273], ["O", "2a", 0.2513, 0.9727, 0.4045], ["O", "2a", 0.2953, 0.4111, 0.4347], ["O", "2a", 0.3109, 0.0274, 0.8189], ["O", "2a", 0.3122, 0.642, 0.6613], ["O", "2a", 0.3357, 0.2551, 0.0503], ["O", "2a", 0.3492, 0.3333, 0.7404]], "relaxed_in": "r²SCAN", "starting_structure": "a calculated one from the Materials Project"}, "ground_state": {"method": "r²SCAN", "program": "our DFT code", "energy_above_hull_meV_per_atom": 1, "magnetic_order": "none"}, "notes_on_the_results": {"notes": ["Aligned by the mean electrostatic potential, HSE06's valence-band top lies 0.81 eV below r²SCAN's, and its conduction-band bottom 0.27 eV above r²SCAN's, whose gap is 5.22 eV with the supercell's settings. Unless it is said below, a deep level stays put while those edges move, so its depth changes by that edge's shift.", "At the level (0/−1) the hole is localised on a pair of O that were 3.14 Å apart. Its energy is taken from the orbital that it empties, in the distorted cell with that orbital filled, since r²SCAN would spread it out, and moves with the valence-band top from r²SCAN to HSE06. It isn't known whether the defect can turn positive, since no starting structure put a second hole into the first one's distortion.", "At a charge of −1, it has 4 O at 1.99 Å, where Mg had 4 O at 1.96 Å. At a charge of 0 the defect has the localised hole. It is shared by two O, which close from 3.14 to 2.49 Å and hold 50% and 38% of its orbital.", "These energies put the crystal 1 meV per atom above its competing phases of other formulas, which is within the functional's error, so it is taken as level with them, which narrows the chemical potentials' range or fixes them.", "At a charge of 0 the defect can capture an electron from the conduction-band bottom, which frees 4.40 eV. The atoms then move, by 3.9 amu^½ Å in mass-weighted distance, and give 1.60 eV to phonons, so the emission peaks at 2.80 eV. Of that relaxation, 0.48 eV is the correction for the cell's size, mostly for the ions' polarisation beyond it. The motion and its forces are only those within the cell. By the forces that set off that motion, the phonons' mean energy is 66 meV, and so the Huang–Rhys factor is 24. That makes the band 0.76 eV wide at half its height in the cold, and 0.83 eV at 300 K. The two states' parabolas cross 1.2 eV up, which is the classical barrier to capture without light. Any error in HSE06's gap passes into these energies. Stiff modes rule the phonons' mean energy, so the Huang–Rhys factor is a lower bound. In our tests in GaN, this method's emission peaks were 0.15 to 0.9 eV too low.", "By this method a hole also traps itself in the perfect crystal, by 0.84 eV, so no more than the rest of its depth binds it to the defect.", "O₂ is taken as no richer than at 1000 K and 1 bar, and all else is at 0 K. With the Fermi level less than 2.85 eV below the conduction-band bottom its energy is below zero, so it would form until it had pushed the Fermi level back.", "Only the nearest neighbours are listed, so longer bonds may be left out. HSE06 often makes so wide a gap too narrow, by a few tenths of an eV or, in the widest, by over 2 eV, so levels may lie further from one edge or both than is given, and one just inside the true gap may be missed. The edges' error also passes into the formation energies of charged states, and of those with a shallow or localised carrier."]}, "run_times": {"this_property": ["Our DFT code, r²SCAN single point (24 atoms, 24 k-points): 21 s on 4 vCPUs (Intel Xeon).", "Our DFT code, HSE06 single point (24 atoms, 16 k-points): 82 s on 16 vCPUs (Intel Xeon).", "Our DFT code, r²SCAN single point with band energies (24 atoms, 54 k-points, bands at 4 k-points): 32 s on 4 vCPUs (Intel Xeon).", "Our DFT code, r²SCAN DFPT Γ-point phonons, permittivity and Born charges with their ground state (24 atoms, 24 k-points, further k-points of its own for the field's response): 59 s on 16 vCPUs (AMD EPYC).", "pydefect, finite-size charge corrections, 15 runs: 2 s each on 4 vCPUs, summing to 30 s.", "Its runs, timed or not, include those on the perfect crystal, and any on an element, but not those behind its hull of competing phases."]}}